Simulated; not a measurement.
{"formula": "Cs2Sb4S7", "space_group": "P2_1/c", "property": "effective masses", "method": {"name": "r²SCAN+rVV10 without spin–orbit coupling or phonons, as the bare bands' conductivity masses, averaged over each edge's carriers at 300 K", "program": "The DFT code and BoltzTraP2 26.3.1", "known_error": "In our tests against HSE06 with spin–orbit coupling, r²SCAN's mean masses were 8% off for the electrons of 12 semiconductors and 13% off for the holes of nine, which were mostly too light."}, "notes": ["A carrier's mass is the harmonic mean over directions.", "The distance to the next band is the least at one k-point, among the states within 0.1 eV of the edge.", "Spin–orbit coupling on its heavy atoms can change the masses markedly.", "Coordinates of k are in the reciprocal axes of the conventional cell.", "The remaining notes are on the crystal's structure and ground state.", "The gap in r²SCAN+rVV10 is typically 20 to 30% too narrow, by our tests."], "caution": "The crystal's structure or ground state is in some doubt; see the notes after the results.", "structure": {"cell": {"a": 11.082, "b": 12.292, "c": 11.681, "beta": 99.72}, "sites": [["Cs", "4e", 0.0242, 0.0715, 0.1676], ["Cs", "4e", 0.4584, 0.5471, 0.8093], ["Sb", "4e", 0.1438, 0.1475, 0.5906], ["Sb", "4e", 0.1967, 0.6427, 0.0493], ["Sb", "4e", 0.2976, 0.1395, 0.9483], ["Sb", "4e", 0.3662, 0.6598, 0.4201], ["S", "4e", 0.0932, 0.2037, 0.8953], ["S", "4e", 0.1999, 0.0286, 0.4382], ["S", "4e", 0.2008, 0.7264, 0.8325], ["S", "4e", 0.241, 0.504, 0.2268], ["S", "4e", 0.2626, 0.538, 0.5415], ["S", "4e", 0.3241, 0.2341, 0.1436], ["S", "4e", 0.4127, 0.705, 0.0843]], "relaxed_in": "r²SCAN+rVV10", "starting_structure": "a calculated one from the Materials Project"}, "values": {"electron_mass_mₑ": 0.59, "electron_masses_by_direction_mₑ": {"at 20° from [101]": 0.32, "along b": 0.83, "at 17° from [10−1]": 1.4}, "electron_density_of_states_mass_mₑ": 0.9, "effective_density_of_conduction_states_at_300_K_per_cm3": 2.1e+19, "conduction_bottom_at": "Γ", "distance_to_the_next_conduction_band_eV": 0.0, "hole_mass_mₑ": 2.5, "hole_masses_by_direction_mₑ": {"along b": 1.3, "along c": 2.9, "normal to the bc plane": 12}, "hole_density_of_states_mass_mₑ": 3.1, "effective_density_of_valence_states_at_300_K_per_cm3": 1.4e+20, "valence_top_at": "near k = (0.22, 0, 0)", "distance_to_the_next_valence_band_eV": 0.0}, "ground_state": {"method": "r²SCAN+rVV10", "program": "dft", "energy_above_hull_meV_per_atom": 0, "magnetic_order": "none"}, "notes_on_the_results": {"notes": ["The remaining notes are on the crystal's structure and ground state.", "Learned potentials relaxed some other structures of this formula and put them higher, and DFT didn't calculate them, so one may still be lower."]}, "run_times": {"this_property": ["r²SCAN+rVV10 single point with band energies, 7 runs (52 atoms, 8 k-points): from 17 s (bands at 2 k-points) to 13 min (bands at 320 k-points) on 16 vCPUs, summing to 33 min.", "BoltzTraP2, band interpolation and Boltzmann transport (52 atoms, 13 bands, 618 irreducible k-points): 7 s on 4 vCPUs (AMD EPYC).", "Together these used 8.9 vCPU-hours."]}}